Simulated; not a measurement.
{"material": "amorphous Hf₅₃Si₄₇ oxide", "family": "amorphous high-κ oxides", "design": {"base": "Hf", "second": "Si", "second_percent": 47, "third": null, "third_percent": 0, "fourth": null, "fourth_percent": 0, "nitrogen": 0}, "nominal_atomic_percent": {"Hf": 17.67, "O": 66.67, "Si": 15.67}, "method": "One cell of this glass, which learned potentials quenched from the melt and DFT then relaxed. One cell's values scatter about the glass's. Springs kept the hot anions from pairing. So fast a quench leaves more disorder than a real glass has, and the composition may really crystallise or unmix. VASP then calculated the cells in r²SCAN+rVV10 at one k-point, without spin. A learned potential proposes how the ions follow a strain or a field, and directions in which it slides are pinned. That can leave one cell's modulus a fifth too high. The moduli are Voigt's averages, an upper bound. Neighbours are counted within 1.32 times the cation's usual distance to its three nearest anions, and their means are over the cations. The mean bond length averages each kind of bond's median. The formation energy is from the elements' crystals and molecules, with no correction. The electrons' responses are plain r²SCAN's. The spectrum is of independent electrons on a finer mesh, with the empty bands raised by HSE06's shift. Tauc's line is fitted where α is 30,000 to 200,000 per cm, and no gap is given where it ends well below the cells' lowest transitions. The index is at 633 nm, from ε∞ in a finite field, with that spectrum's dispersion.", "check_against_measurements": {"summary": "Against measurements on dense films and bulk glasses of oxides and oxynitrides, this method's mean error, and its root-mean-square error in a change, were: density 1% low and 5% (45 cases); Young's modulus 18% low and 21% (29 cases); index 1% high and 3% (34 cases); dielectric constant κ 3% low and 37% (76 cases); Tauc gap 13% low and 23% (31 cases, and 1 with no value). Over amorphous materials of all sorts, they were 1% high and 2% for 50 bond lengths, and 1% high and 13% for 53 coordination numbers. No formation energy or thermal conductivity was compared.", "properties": {"density": {"bar": "met", "least_change_taken_as_resolved": "12%"}, "Young's modulus": {"bar": "missed, with an error in a change of 21% (23% among films), against a bar of 11% and 64% for predicting no change", "least_change_taken_as_resolved": "26%"}, "refractive index": {"bar": "missed, with an error in a change of 4.1% among films, against a bar of 3.5% and 19% for predicting no change", "least_change_taken_as_resolved": "7%"}, "dielectric constant κ": {"bar": "missed, with an error in a change of 37% (45% among films), against a bar of 15% and 90% for predicting no change", "least_change_taken_as_resolved": "57%"}, "Tauc gap": {"bar": "missed, with an error in a change of 23%, against a bar of 9% and 39% for predicting no change", "least_change_taken_as_resolved": "26%"}, "mean bond length": {"bar": "missed, with an error in a change of 2.7% among films, against a bar of 2% and 22% for predicting no change", "least_change_taken_as_resolved": "4%"}, "mean coordination number": {"bar": "missed, with an error in a change of 13% (15% among films), against a bar of 10% and 69% for predicting no change", "least_change_taken_as_resolved": "17%"}}}, "atoms_in_the_cell": {"Hf": 18, "O": 68, "Si": 16}, "density_g_per_cm3": 6.213, "youngs_modulus_gpa": 107.637, "mean_coordination": 5.265, "mean_bond_length_angstrom": 1.958, "formation_energy_ev_per_atom": -3.342, "static_dielectric_constant": 11.9, "refractive_index": 1.843, "tauc_gap_ev": 5.754, "bulk_modulus_gpa": 84.265, "shear_modulus_gpa": 41.814, "electronic_dielectric_constant": 3.322, "hse06_gap_between_levels_at_gamma_ev": 5.752, "failures": [], "structure_from_the_learned_potential": {"cubic_cell_side_angstrom": 10.944, "positions_angstrom": {"Hf": [[10.242, 7.664, 3.233], [1.021, 4.592, 4.534], [0.865, 2.167, 7.563], [1.846, 10.165, 6.601], [9.8, 4.643, 8.786], [6.389, 3.747, 2.91], [2.462, 3.61, 10.308], [6.53, 0.137, 7.065], [8.165, 8.055, 5.897], [2.532, 7.276, 5.395], [5.718, 1.812, 10.16], [9.013, 4.17, 0.845], [6.467, 4.142, 6.96], [6.547, 10.868, 1.647], [8.735, 2.499, 5.825], [5.641, 8.899, 10.082], [4.92, 9.481, 4.638], [6.364, 5.368, 10.321]], "O": [[9.585, 2.526, 1.816], [0.913, 0.627, 2.448], [3.132, 1.767, 2.484], [6.891, 6.821, 6.827], [6.915, 4.061, 0.832], [8.466, 4.247, 7.244], [7.527, 1.299, 0.235], [2.354, 5.48, 6.359], [6.279, 9.563, 8.356], [0.12, 6.007, 2.34], [0.847, 10.443, 0.082], [8.45, 0.289, 6.042], [4.897, 10.941, 5.976], [3.12, 4.978, 8.879], [4.855, 5.554, 6.942], [4.096, 3.32, 6.924], [1.109, 3.27, 3.116], [7.285, 9.335, 0.395], [4.338, 3.096, 10.701], [2.784, 9.342, 5.04], [2.638, 2.183, 8.761], [10.603, 6.332, 8.164], [6.815, 2.277, 6.42], [3.673, 7.095, 1.685], [0.663, 6.922, 4.716], [9.548, 8.49, 7.152], [8.82, 6.654, 4.594], [6.706, 9.312, 5.57], [10.584, 5.202, 10.93], [4.278, 8.027, 6.747], [0.955, 0.057, 8.384], [8.33, 0.162, 2.473], [0.21, 10.668, 5.8], [9.895, 1.181, 4.251], [5.571, 6.98, 9.035], [5.022, 0.066, 3.25], [1.14, 3.258, 5.962], [8.595, 7.569, 2.043], [0.608, 3.661, 8.873], [9.671, 0.271, 9.773], [2.145, 4.986, 0.768], [8.312, 4.868, 2.704], [6.167, 3.932, 8.916], [5.73, 1.939, 1.848], [7.399, 1.258, 8.769], [9.885, 2.068, 7.329], [1.439, 2.371, 0.566], [2.656, 1.076, 6.613], [2.737, 5.667, 3.829], [5.24, 5.34, 2.791], [1.389, 7.402, 0.428], [7.835, 2.403, 3.762], [0.089, 9.152, 2.341], [10.847, 8.794, 9.295], [7.151, 4.574, 4.918], [1.321, 8.23, 7.124], [5.287, 10.896, 10.859], [6.306, 7.121, 0.552], [3.716, 8.55, 10.45], [6.299, 8.938, 2.634], [9.826, 4.216, 4.816], [5.009, 2.785, 4.067], [9.127, 2.949, 10.05], [8.267, 5.443, 10.018], [4.317, 7.476, 4.192], [4.974, 1.183, 8.282], [2.559, 9.454, 1.704], [9.369, 9.237, 4.519]], "Si": [[10.839, 7.902, 7.944], [0.098, 10.366, 9.625], [2.827, 8.124, 0.772], [9.7, 10.708, 5.116], [5.386, 7.078, 7.408], [3.428, 4.803, 7.352], [7.195, 8.102, 1.528], [8.956, 1.558, 2.929], [1.098, 10.184, 1.65], [1.585, 2.083, 2.124], [3.696, 1.861, 7.586], [4.593, 1.643, 3.035], [4.017, 6.324, 3.044], [8.562, 5.089, 4.287], [0.855, 5.911, 0.875], [8.552, 1.407, 9.898]]}}, "structure_relaxed_by_dft": {"cubic_cell_side_angstrom": 10.828, "positions_angstrom": {"Hf": [[10.162, 7.546, 3.269], [0.953, 4.483, 4.59], [0.828, 1.881, 7.47], [2.403, 9.922, 6.7], [9.718, 4.402, 8.531], [6.33, 3.702, 2.798], [2.312, 3.579, 10.191], [6.416, 0.16, 6.983], [8.008, 8.201, 5.754], [2.363, 7.183, 5.33], [5.722, 1.872, 10.103], [9.029, 4.157, 0.815], [6.209, 4.06, 6.803], [6.584, 10.748, 1.624], [8.563, 2.514, 5.78], [5.672, 8.819, 9.967], [4.82, 9.341, 4.468], [6.356, 5.304, 10.146]], "O": [[9.534, 2.533, 1.861], [0.845, 0.627, 2.499], [3.068, 1.734, 2.272], [6.503, 7.137, 6.457], [6.882, 3.925, 0.736], [8.149, 4.29, 7.083], [7.612, 1.153, 0.209], [2.201, 5.367, 6.296], [6.288, 9.433, 8.209], [0.06, 5.924, 2.253], [0.465, 10.248, 0.228], [8.514, 0.352, 6.196], [4.524, 10.381, 6.181], [3.048, 5.004, 8.848], [4.697, 5.572, 6.848], [4.012, 3.337, 6.875], [1.099, 3.245, 3.11], [7.307, 9.211, 0.396], [4.205, 2.993, 10.563], [2.659, 9.184, 4.838], [2.571, 2.125, 8.683], [10.508, 6.133, 7.925], [6.599, 2.191, 6.25], [3.657, 7.222, 1.805], [0.505, 6.67, 4.731], [9.292, 8.312, 7.158], [8.594, 6.679, 4.562], [6.663, 9.616, 5.31], [10.606, 5.104, 10.721], [3.818, 7.961, 6.951], [1.372, 10.624, 8.477], [8.342, 0.117, 2.518], [0.404, 10.813, 6.136], [9.85, 1.248, 4.346], [5.593, 6.9, 8.886], [4.944, 0.082, 3.2], [1.084, 3.091, 5.939], [8.571, 7.505, 2.025], [0.666, 3.509, 8.765], [9.765, 0.34, 9.276], [2.23, 4.956, 0.835], [8.19, 4.856, 2.649], [6.041, 3.833, 8.799], [5.691, 1.885, 1.727], [7.353, 1.247, 8.63], [9.732, 2.453, 7.364], [1.238, 2.359, 0.538], [2.676, 1.099, 6.508], [2.65, 5.651, 3.789], [5.152, 5.274, 2.672], [1.43, 7.359, 0.413], [7.742, 2.359, 3.723], [0.391, 8.931, 2.545], [10.738, 8.564, 9.181], [6.954, 4.545, 4.809], [1.204, 8.146, 6.912], [5.321, 10.759, 10.713], [6.274, 7.011, 0.536], [3.758, 8.403, 10.264], [6.24, 8.813, 2.606], [9.639, 4.221, 4.797], [4.898, 2.764, 3.929], [9.08, 2.889, 9.964], [8.251, 5.339, 9.849], [4.352, 7.322, 4.296], [4.938, 1.194, 8.196], [2.614, 9.56, 1.475], [9.516, 9.249, 4.624]], "Si": [[10.674, 7.725, 7.788], [0.194, 10.122, 9.496], [2.85, 8.113, 0.728], [9.849, 10.693, 5.318], [5.153, 7.113, 7.324], [3.294, 4.796, 7.317], [7.158, 7.978, 1.513], [8.943, 1.53, 2.967], [1.088, 10.082, 1.691], [1.49, 2.075, 2.086], [3.646, 1.876, 7.541], [4.497, 1.628, 2.885], [3.97, 6.267, 3.052], [8.381, 5.107, 4.248], [0.909, 5.861, 0.849], [8.565, 1.341, 9.71]]}}, "run_times": ["melt and quench on the learned potential PET-MAD-S 1.6, 6 runs (102 atoms): 3,647 to 8,170 s each on 4 vCPUs (AMD EPYC, Intel Xeon).", "r²SCAN+rVV10 relaxation in VASP, 6 runs (102 atoms): 297 to 1,984 s each on 16 vCPUs (AMD EPYC, Intel Xeon).", "r²SCAN response to a field in VASP, 4 runs (102 atoms): 946 to 1,689 s each on 16 vCPUs (AMD EPYC, Intel Xeon).", "r²SCAN+rVV10 force constants in VASP, 4 runs (102 atoms): 469 to 864 s each on 16 vCPUs (AMD EPYC, Intel Xeon).", "r²SCAN+rVV10 elastic constants in VASP, 6 runs (102 atoms): 795 to 1,424 s each on 16 vCPUs (AMD EPYC, Intel Xeon).", "HSE06 levels in VASP, 4 runs (102 atoms): 144 to 257 s each on 16 vCPUs (AMD EPYC, Intel Xeon).", "r²SCAN optical spectrum in VASP, 4 runs (102 atoms): 489 to 727 s each on 16 vCPUs (AMD EPYC, Intel Xeon)."]}